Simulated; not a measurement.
{"formula": "Sn2P2S6", "space_group": "R-3", "property": "phonon spectrum", "method": {"name": "harmonic phonons by finite displacements in r²SCAN+rVV10", "program": "Our DFT code for the forces and phonopy 4.13 for the interpolation, with our own scripts for the force constants and sums", "known_error": "In our tests of r²SCAN, 11 of 136 crystals with a measured structure had an imaginary mode, and in 7 crystals whose lowest mode was at 20i to 73i cm⁻¹, VASP's lay within 9 cm⁻¹ of it."}, "notes": ["The force constants are from frozen waves at 4 distinct wavevectors, on a superlattice that is at least 13 Å across.", "The LO–TO splitting is from Born charges and ε∞ found by perturbation theory in our DFT code with r²SCAN.", "The optical frequencies at Γ are without the shift of the longitudinal modes.", "The zone's boundary is listed only where a wave doubles the cell.", "The dispersion's lines are in the reciprocal axes of the conventional cell, and run from Γ up to the wave that doubles the primitive cell. A point with * is interpolated, which is least sure for the lowest branches, and can make a real mode imaginary. At ζ = 0 the longitudinal modes have their shift for that direction. A mode with * that lies below the lowest calculated one may be the interpolation's own error.", "A negative frequency is an imaginary one.", "Wavevectors q are in the reciprocal axes of the conventional cell.", "The values leave out spin–orbit coupling.", "The remaining notes are on the crystal's structure and ground state.", "The gap in r²SCAN+rVV10 is typically 20 to 30% too narrow, by our tests."], "caution": "Some of these results are doubtful; see the notes after them.", "structure": {"cell": {"a": 6.586, "c": 19.21}, "sites": [["Sn", "6c", 0, 0, 0.1885], ["P", "6c", 0, 0, 0.4425], ["S", "18f", 0.0746, 0.3271, 0.5866]], "relaxed_in": "r²SCAN+rVV10", "starting_structure": "a calculated one from the Materials Project"}, "values": {"has_imaginary_modes": true, "most_imaginary_frequency_cm-1": -22, "most_imaginary_at": "q = (1/2, 0, 1/2)", "highest_frequency_cm-1": 588, "optical_frequencies_at_gamma_cm-1": [48, 73, 73, 83, 83, 106, 113, 130, 130, 159, 162, 162, 168, 168, 212, 230, 230, 248, 248, 282, 368, 423, 530, 530, 554, 554, 560], "highest_longitudinal_frequency_at_gamma_cm-1": 588, "frequencies_at_zone_boundary_cm-1": {"q = (1/2, 0, 1/2)": [-22, 34, 39, 45, 63, 78, 85, 96, 104, 108, 131, 139, 143, 149, 179, 185, 199, 205, 228, 232, 245, 252, 271, 366, 430, 532, 538, 555, 560, 578], "q = (0, 0, 3/2)": [22, 22, 45, 47, 79, 79, 83, 83, 109, 126, 131, 131, 156, 156, 157, 164, 164, 203, 231, 231, 252, 252, 289, 368, 424, 534, 534, 551, 551, 559], "q = (0, 1/2, 1)": [27, 37, 40, 51, 61, 75, 81, 98, 109, 114, 122, 134, 145, 152, 178, 184, 196, 204, 226, 234, 246, 253, 272, 365, 431, 536, 540, 553, 559, 570]}, "dispersion_cm-1": {"(ζ, 0, 0)": {"ζ = 0": [0, 0, 0, 48, 73, 83, 83, 106, 113, 130, 130, 139, 159, 162, 168, 168, 179, 212, 230, 234, 248, 248, 282, 368, 423, 530, 530, 554, 560, 588], "ζ = 3/8*": [-26, 36, 42, 55, 64, 81, 86, 98, 101, 112, 122, 140, 143, 151, 176, 186, 200, 203, 228, 232, 245, 253, 273, 367, 429, 531, 542, 551, 559, 580], "ζ = 3/4*": [9, 36, 42, 65, 66, 79, 86, 103, 106, 119, 124, 136, 138, 154, 170, 179, 190, 198, 229, 232, 248, 251, 282, 366, 427, 534, 544, 546, 559, 570], "ζ = 3/2": [27, 37, 40, 51, 61, 75, 81, 98, 109, 114, 122, 134, 145, 152, 178, 184, 196, 204, 226, 234, 246, 253, 272, 365, 431, 536, 540, 553, 559, 570]}, "(ζ, ζ, 0)": {"ζ = 0": [0, 0, 0, 48, 73, 83, 83, 106, 113, 130, 130, 139, 159, 162, 168, 168, 179, 212, 230, 234, 248, 248, 282, 368, 423, 530, 530, 554, 560, 588], "ζ = 1/12*": [-4, 10, 35, 52, 68, 81, 85, 106, 108, 128, 130, 138, 146, 158, 167, 180, 184, 210, 230, 233, 248, 249, 280, 368, 424, 531, 535, 552, 560, 586], "ζ = 1/3*": [25, 44, 49, 68, 69, 75, 91, 95, 97, 118, 122, 126, 145, 151, 155, 197, 198, 202, 228, 229, 249, 253, 271, 364, 433, 540, 543, 557, 558, 563], "ζ = 1/2": [27, 37, 40, 51, 61, 75, 81, 98, 109, 114, 122, 134, 145, 152, 178, 184, 196, 204, 226, 234, 246, 253, 272, 365, 431, 536, 540, 553, 559, 570]}, "(0, 0, ζ)": {"ζ = 0": [0, 0, 0, 48, 73, 73, 83, 83, 106, 122, 130, 130, 159, 162, 162, 168, 168, 212, 230, 230, 248, 248, 287, 368, 423, 530, 530, 554, 554, 560], "ζ = 3/4*": [16, 16, 32, 48, 76, 76, 83, 83, 108, 123, 131, 131, 158, 159, 159, 166, 166, 208, 230, 230, 250, 250, 288, 368, 424, 532, 532, 553, 553, 559], "ζ = 3/2": [22, 22, 45, 47, 79, 79, 83, 83, 109, 126, 131, 131, 156, 156, 157, 164, 164, 203, 231, 231, 252, 252, 289, 368, 424, 534, 534, 551, 551, 559]}}, "density_of_states": {"bin_width_cm-1": 40, "percent_of_modes": [6, 12, 14, 14, 10, 9, 9, 1, 0, 3, 3, 0, 0, 13, 3], "percent_imaginary": 0.8}, "mean_frequency_cm-1": null, "zero_point_energy_meV_per_atom": null, "vibrational_entropy_J_per_K_mol_atoms": null, "isochoric_heat_capacity_J_per_K_mol_atoms": null}, "ground_state": {"method": "r²SCAN+rVV10", "program": "our DFT code", "energy_above_hull_meV_per_atom": 65, "magnetic_order": "none"}, "notes_on_the_results": {"notes": ["There are imaginary modes at 1 of the 4 wavevectors that were calculated. The lowest calculated mode is 22i cm⁻¹ at q = (1/2, 0, 1/2). It has 70% of its kinetic energy on S and 20% on P. S moves furthest. So the crystal would probably distort at 0 K, unless zero-point motion prevents it. Heat can make such a structure stable, which harmonic phonons can't show.", "The sums over the modes don't count as values, since they need every mode to be real. With every imaginary mode, which is 0.8% of all, taken as a real one of the same size, the sums over the zone give a mean frequency of 227 cm⁻¹, a zero-point energy of 42.1 meV per atom, and at 298 K an entropy of 32.6 and a heat capacity of 21.8 J/(K·mol of atoms). The lowest gap in the spectrum runs from 212 to 226 cm⁻¹.", "The remaining notes are on the crystal's structure and ground state.", "The crystal lies 65 meV per atom above another structure of this formula, a measured one (COD 7222638) in space group Pc."]}, "run_times": {"this_property": ["Our DFT code, r²SCAN+rVV10 single point (10 atoms, 128 k-points): 16 s on 4 vCPUs (AMD EPYC).", "Our DFT code, r²SCAN+rVV10 single point, 47 runs: from 8 s (10 atoms, 128 k-points) to 20 s (20 atoms, 64 k-points) on 16 vCPUs (AMD EPYC), summing to 11 min.", "Our DFT code, r²SCAN DFPT permittivity and Born charges with their ground state (10 atoms, 4×4×4 k-mesh, further k-points of its own for the field's response): 12 s on 16 vCPUs (AMD EPYC).", "phonopy, phonon spectrum and thermal properties from given force constants (10 atoms): 4 s on 4 vCPUs (AMD EPYC).", "phonopy, phonon density of states from given force constants (10 atoms): 2 s on 4 vCPUs (AMD EPYC).", "phonopy, phonon dispersion from given force constants (10 atoms): 1 s on 4 vCPUs (AMD EPYC).", "Together these used 3.1 vCPU-hours."]}}